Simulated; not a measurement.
{"formula": "ZnGaCrO4", "space_group": "Imma", "property": "lattice thermal conductivity", "of": {"temperature_K": 600}, "method": {"name": "the phonons' Boltzmann equation with three-phonon, four-phonon and isotope scattering but none by spins, and wave-like tunnelling between branches, on forces from r²SCAN+U", "program": "The DFT code, phono3py 4.13 and FourPhonon 1.3, with our own scripts for the force constants", "known_error": "In our test of r²SCAN near 300 K on 44 crystals that are bonded in three dimensions, it lay typically 13% above single crystals' measured values and 50% above polycrystals', and one in ten was off by a factor of 2. None of those was a metal or a magnet, or held hydrogen."}, "notes": ["The conductivity is a mean over directions, for the perfect lattice as it is at 0 K, whether or not that survives to this temperature.", "The force constants were fitted to the forces in 50 randomly displaced supercells, with Born charges found by perturbation theory with PBEsol+U, on the crystal as relaxed in that, with a U of 2.8 eV on Cr.", "The strongest bonds set the cubic forces' share, which says little of a loosely held atom.", "The carriers' medians are weighted by the heat that each mode carries, and that of the free path needn't be the product of the other two. These medians follow whichever modes still carry the heat, so more scattering can raise them.", "Branches are counted from the lowest at each wavevector.", "The phonons' mesh has 630 wavevectors, and a listed mode's share of the heat is that of all its equivalent wavevectors together. The modes nearest Γ also stand for the longer waves that the mesh misses, so their shares, and those of the lowest frequencies, depend on the mesh.", "Tunnelling between branches is in the conductivity, and is left out of the shares of the heat and of the medians.", "The crystal is taken as perfectly ordered, and any mixing of its elements on one kind of site, as in a solid solution, would usually lower the conductivity, and greatly if their masses differ widely.", "An element's sites are numbered in the order in which the structure lists them.", "The heat capacity and the diffusivity too are the vibrations' alone.", "Wavevectors q are in the reciprocal axes of the conventional cell.", "The remaining notes are on the crystal's structure and ground state.", "In our tests on oxides, the gap in r²SCAN with a U missed measured ones by 0.5 eV on average, and was about as often too wide as too narrow.", "r²SCAN+U can choose the wrong magnetic order, or give one to a crystal that really has none."], "structure": {"cell": {"a": 5.895, "b": 5.868, "c": 8.363}, "sites": [["Zn", "4e", 0, 0.25, 0.6248], ["Ga", "4c", 0.25, 0.25, 0.25], ["Cr", "4a", 0, 0, 0], ["O", "8h", 0, 0.023, 0.2383], ["O", "8i", 0.2288, 0.25, 0.0129]], "relaxed_in": "r²SCAN+U (U = 1 eV on Cr)", "starting_structure": "a calculated one from the Alexandria database"}, "values": {"conductivity_W_per_m_K": 12, "conductivity_by_axis_W_per_m_K": {"a": 12, "b": 13, "c": 12}, "isotopically_pure_conductivity_W_per_m_K": 12, "conductivity_in_100_nm_grains_W_per_m_K": 6.7, "conductivity_by_axis_within_one_100_nm_grain_W_per_m_K": {"a": 6.8, "b": 6.9, "c": 6.5}, "frequency_below_which_heat_is_carried_in_100_nm_grains_cm-1": {"50%": 95, "90%": 255}, "percent_of_heat_by_the_lowest_three_branches_in_100_nm_grains": 75, "lattice_thermal_diffusivity_mm2_per_s": 3.3, "isochoric_heat_capacity_MJ_per_m3_K": 3.69, "heat_carriers": {"median_free_path_nm": 83, "median_speed_km_per_s": 3.8, "median_lifetime_ps": 17, "percent_of_heat_capacity_that_carries_half_the_heat": 0.41}, "frequency_below_which_heat_is_carried_cm-1": {"50%": 70, "90%": 199}, "percent_of_heat_by_frequency_cm-1": {"0 to 50": 30, "50 to 100": 42, "100 to 150": 15, "150 to 200": 3, "200 to 250": 4, "250 to 300": 2, "over 300": 4}, "percent_of_heat_by_branch": {"1": 27, "2": 36, "3": 24, "4": 1, "5": 1, "6": 0, "7 to 42": 12}, "modes_that_carry_the_most_heat": [{"branch": 2, "at": "q = (0, 1/9, 0)", "equivalent_wavevectors": 2, "frequency_cm-1": 27, "speed_km_per_s": 4.2, "lifetime_ps": 180, "percent_of_heat": 3.5}, {"branch": 3, "at": "q = (0, 1/9, 0)", "equivalent_wavevectors": 2, "frequency_cm-1": 46, "speed_km_per_s": 7.2, "lifetime_ps": 58, "percent_of_heat": 3.3}, {"branch": 1, "at": "q = (0, 0, 1/5)", "equivalent_wavevectors": 2, "frequency_cm-1": 34, "speed_km_per_s": 4.1, "lifetime_ps": 110, "percent_of_heat": 3.0}, {"branch": 2, "at": "q = (1/7, 0, 0)", "equivalent_wavevectors": 2, "frequency_cm-1": 35, "speed_km_per_s": 4.3, "lifetime_ps": 96, "percent_of_heat": 2.8}, {"branch": 3, "at": "q = (0, 1/9, 1/5)", "equivalent_wavevectors": 4, "frequency_cm-1": 76, "speed_km_per_s": 7.2, "lifetime_ps": 22, "percent_of_heat": 2.7}, {"branch": 2, "at": "q = (1/7, 1/9, 0)", "equivalent_wavevectors": 4, "frequency_cm-1": 43, "speed_km_per_s": 4.1, "lifetime_ps": 66, "percent_of_heat": 2.7}, {"branch": 2, "at": "q = (0, 0, 1/5)", "equivalent_wavevectors": 2, "frequency_cm-1": 35, "speed_km_per_s": 4.2, "lifetime_ps": 94, "percent_of_heat": 2.6}, {"branch": 2, "at": "q = (1/7, 1/9, 1/5)", "equivalent_wavevectors": 8, "frequency_cm-1": 54, "speed_km_per_s": 4.1, "lifetime_ps": 35, "percent_of_heat": 2.6}], "heat_capacity_weighted_anharmonic_linewidth_percent_of_frequency": 2.3, "cubic_forces_at_classical_thermal_displacements_percent_of_harmonic": 21, "four_phonon_percent_of_heat_carrying_phonons_scattering": 8, "tunnelling_percent_of_conductivity": 4}, "ground_state": {"method": "r²SCAN+U", "program": "dft", "energy_above_hull_meV_per_atom": 4, "magnetic_order": "antiferromagnetic"}, "notes_on_the_results": {"notes": ["The forces are those of the antiferromagnetic state that was calculated, at 0 K. Its spins then have less symmetry than the crystal, so the fit averages the force constants over their domains, and misses the harmonic forces by 0.8%. Heat that the spins carry is left out, and so is their scattering of phonons. That scattering would lower the lattice's part, above all where the spins are disordered. In our test at 300 K, MnF₂, MnO and MnTe, and NiO and Fe₂O₃ with a U, came out at 0.7 to 1.4 times their measured conductivities, but Cr₂O₃ at 3.4 times.", "The conductivity would be 8% higher without four-phonon scattering, and unchanged in the relaxation-time approximation.", "Our own correction for the longest sound waves, which phono3py's mesh samples poorly, gives 16% of the conductivity.", "The grains' walls are taken to scatter every phonon. The conductivity in grains includes 0.51 W/(m K) of tunnelling, which was calculated again with the walls' scattering added to the modes' widths. The values by axis within one grain include tunnelling.", "Tunnelling isn't calculated again for the mean values without four-phonon scattering and with one isotope of each element, but is held at 0.51 W/(m K).", "By the fitted force constants, the lowest optical mode at Γ is 151 cm⁻¹, with 75% of its kinetic energy on Ga and 17% on Cr; and the lowest mode of the waves that double the cell, at q = (1/2, 0, 1/2), is 96 cm⁻¹, moving the atoms mostly along b, with 31% of its kinetic energy on Ga, 26% on Zn, 21% on Cr and 22% on O (11% on O2 and 10% on O1). A mode can be low because its atoms are heavy, so these shares needn't show which atom is held most loosely.", "A separate calculation of its harmonic spectrum, by frozen waves, found no imaginary mode at its own wavevectors."]}, "run_times": {"this_property": ["Drawing of randomly displaced supercells: 3 s on 4 vCPUs (Intel Xeon).", "r²SCAN+U single point, 54 runs (spin-polarised): from 11 s (112 atoms, 1 k-point) to 85 s (140 atoms, 6 k-points) on 16 vCPUs (AMD EPYC), summing to 37 min.", "PBEsol+U single point (28 atoms, 32 k-points, spin-polarised): 21 s on 4 vCPUs (AMD EPYC).", "PBEsol+U single point (28 atoms, 160 k-points, spin-polarised): 18 s on 16 vCPUs (AMD EPYC).", "PBEsol+U relaxation (28 atoms, 32 k-points, spin-polarised, 5 steps): 16 s on 16 vCPUs (AMD EPYC).", "PBEsol+U single point with band energies, 2 runs (28 atoms, 160 k-points, spin-polarised): 23 s (bands at 31 k-points) and 27 s (bands at 81 k-points) on 16 vCPUs (AMD EPYC).", "PBEsol+U DFPT permittivity and Born charges with their ground state (28 atoms, 64 k-points, further k-points of its own for the field's response, spin-polarised): 72 s on 16 vCPUs (AMD EPYC).", "phono3py and FourPhonon, phonon Boltzmann transport with three-phonon scattering and randomly sampled four-phonon processes, after a fit of force constants to given forces (14 atoms, 630 three-phonon q-points): 4.8 min on 16 vCPUs (AMD EPYC).", "Together these used 12 vCPU-hours."]}}